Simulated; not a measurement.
{"formula": "C13H22N2O", "space_group": "P-1", "property": "band gap under pressure", "method": {"name": "r²SCAN+rVV10, from cells of slightly less and more volume with the shape and atoms relaxed, at 0 K", "program": "dft", "known_error": "In our tests of r²SCAN on nine mostly stiff crystals without moments, the gap's dE/d ln V was on average 1.0 eV from the measured one and its dE/dP 7 meV per GPa, though a soft crystal's error per GPa can be many times that."}, "notes": ["Its molecules, chains or layers are only weakly bound to one another, so the modulus, and any slope per GPa, is rough.", "The remaining notes are on the crystal's structure and ground state.", "In a crystal of molecules, the gap in r²SCAN+rVV10 was typically 35 to 45% narrower than by G₀W₀ in our tests."], "caution": "Some of these results are doubtful; see the notes after them.", "values": {"gap_slope_with_pressure_meV_per_GPa": 11.5, "gap_slope_with_log_volume_eV": -0.13, "least_direct_gap_slope_with_log_volume_eV": -0.3, "hydrostatic_bulk_modulus_GPa": 11.4}, "structure": {"cell": {"a": 5.588, "b": 9.941, "c": 10.511, "alpha": 86.77, "beta": 81.09, "gamma": 87.66}, "sites": [["C", "2i", 0.0271, 0.1619, 0.2293], ["C", "2i", 0.0864, 0.7215, 0.9732], ["C", "2i", 0.0894, 0.7121, 0.8285], ["C", "2i", 0.1692, 0.2544, 0.9552], ["C", "2i", 0.2523, 0.3144, 0.5188], ["C", "2i", 0.2857, 0.1401, 0.1599], ["C", "2i", 0.2871, 0.1298, 0.0156], ["C", "2i", 0.2858, 0.4017, 0.6296], ["C", "2i", 0.3667, 0.3199, 0.7439], ["C", "2i", 0.4069, 0.7679, 0.3036], ["C", "2i", 0.4365, 0.4113, 0.8431], ["C", "2i", 0.4793, 0.2278, 0.4764], ["C", "2i", 0.4489, 0.8579, 0.4098], ["H", "2i", -0.0103, 0.6237, 0.8115], ["H", "2i", 0.0267, 0.1715, 0.3326], ["H", "2i", 0.0095, 0.2814, 0.795], ["H", "2i", 0.0792, 0.9265, 0.7805], ["H", "2i", 0.0995, 0.2481, 0.5493], ["H", "2i", 0.1647, 0.6298, 0.0149], ["H", "2i", 0.1186, 0.4594, 0.6628], ["H", "2i", 0.1953, 0.8061, 0.9904], ["H", "2i", 0.1849, 0.0427, -0.0019], ["H", "2i", 0.2063, 0.3789, 0.4375], ["H", "2i", 0.2753, 0.6953, 0.7813], ["H", "2i", 0.2616, 0.6986, 0.3407], ["H", "2i", 0.3724, 0.0497, 0.1991], ["H", "2i", 0.285, 0.9195, 0.4399], ["H", "2i", 0.3498, 0.4129, 0.0422], ["H", "2i", 0.394, 0.2251, 0.1763], ["H", "2i", 0.3495, 0.8273, 0.2222], ["H", "2i", 0.4257, 0.475, 0.5965], ["H", "2i", 0.4066, 0.0726, 0.628], ["H", "2i", 0.4505, 0.1644, 0.3988], ["H", "2i", 0.371, 0.7065, 0.563], ["H", "2i", 0.4708, 0.1149, 0.9645], ["O", "2i", 0.4136, 0.4987, 0.1803], ["N", "2i", 0.1686, 0.2402, 0.8166], ["N", "2i", 0.3168, 0.3729, 0.9585]], "relaxed_in": "r²SCAN+rVV10", "starting_structure": "a measured one from the Crystallography Open Database"}, "ground_state": {"method": "r²SCAN+rVV10", "program": "dft", "energy_above_hull_meV_per_atom": 78, "band_gap_eV": 4.86, "magnetic_order": "none"}, "notes_on_the_results": {"notes": ["With 2% less and more volume (steps of 0.02 in ln V), and the shape and atoms relaxed, the pressure changes by +0.25 and −0.21 GPa, which is a bulk modulus of 11.4 GPa. Each 1% of volume changes a by 0.43%, b by 0.36% and c by 0.20%, and the angles too.", "The r²SCAN+rVV10 gap changes by +2 meV when squeezed and by −3 meV when stretched, so dE/d ln V is −0.13 eV and dE/dP is 11.5 meV per GPa.", "The least direct gap changes by +6 meV when squeezed and by −7 meV when stretched, so its dE/d ln V is −0.30 eV and its dE/dP is 26.6 meV per GPa.", "A slope of under 1 eV in the volume is within the method's error, so even its sign is unsure.", "The remaining notes are on the crystal's structure and ground state.", "Its volume ends 8% smaller than in the measured structure from which it began. The calculation leaves out thermal and zero-point expansion."]}, "run_times": {"this_property": ["r²SCAN+rVV10 relaxation in a fixed cell, 11 runs (76 atoms, 72 k-points): from 37 s (1 step) to 2.1 min (7 steps) on 16 vCPUs (Intel Xeon), summing to 14 min.", "r²SCAN+rVV10 single point with band energies, 3 runs (76 atoms, 16 k-points): from 16 s (bands at 36 k-points) to 27 s (bands at 22 k-points) on 16 vCPUs (Intel Xeon), summing to 61 s.", "Together these used 3.9 vCPU-hours."]}}